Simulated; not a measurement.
{"formula": "Hf3Rh4Cu", "space_group": "Pmmm", "property": "optical response and colour of a metal", "method": {"name": "r²SCAN", "program": "dft", "known_error": "In our tests on 21 metals, its reflectance near 633 nm missed the measured one by 4 percentage points in the median, but by 19 to 28 in copper, TiN and AuAl₂, and in an earlier test by 38 in VN."}, "notes": ["The spectrum is that of independent particles, without local fields or spin–orbit coupling. The free electrons' damping isn't calculated, but taken as 0.1 eV. The transitions between bands are smeared by 0.1 eV, and their lifetimes, which would smooth peaks and dips, are left out.", "A reflectance is a flat surface's at normal incidence, and the colour is that of its mirror reflection in daylight. They and ε are means over polarisations. The film is free-standing and has that mean ε, and the sunlight is AM1.5G. The sphere is far smaller than the wavelength, and a value for a range is a mean over photon energy.", "The lowest plasmon is taken as the first energy at which ε₁ rises through zero with an ε₂ under 2, or under 5 if that zero is sharp. The strongest peak of energy loss can lie far higher. Over 8 eV ε₁ often grazes zero, so the plasmon can be many eV wide, and another zero could have counted. Its energy hasn't been tested against measurement."], "structure": {"cell": {"a": 3.51, "b": 4.232, "c": 8.595}, "sites": [["Hf", "1a", 0, 0, 0], ["Hf", "2r", 0, 0.5, 0.2747], ["Rh", "1f", 0.5, 0.5, 0], ["Rh", "1h", 0.5, 0.5, 0.5], ["Rh", "2s", 0.5, 0, 0.2539], ["Cu", "1c", 0, 0, 0.5]], "relaxed_in": "r²SCAN", "starting_structure": "a guess, made by putting other elements into another crystal's structure, and relaxing or resizing it with learned potentials"}, "values": {"unscreened_plasma_energy_of_free_electrons_eV": 4.24, "least_unscreened_plasma_energy_over_polarisations_eV": 3.41, "polarisation_of_plasmon_and_onset": "along a", "lowest_plasmon_eV": 12.53, "interband_onset_eV": null, "reflectance_percent": {"450 nm": 48, "550 nm": 50, "633 nm": 49, "650 nm": 49}, "permittivity_at_633_nm": {"ε1": 11, "ε2": 21}, "interband_ε2": {"0.5 eV": 23, "0.75 eV": 25, "1 eV": 26, "1.25 eV": 23, "1.5 eV": 20, "2 eV": 21, "3 eV": 18, "5 eV": 13}, "colour_CIELAB": {"L*": 76, "a*": -2, "b*": 2, "C*": 3}, "sunlight_absorbed_by_an_opaque_piece_percent": 47, "daylight_through_a_10_nm_film_percent": 21, "width_of_hyperbolic_range_eV": 0.0, "absorption_of_a_small_sphere_in_water_um2_per_um3": {"400 to 700 nm": 11, "700 to 1350 nm": 5.4}, "mean_interband_ε2_from_800_to_2500_nm": 24}, "ground_state": {"method": "r²SCAN", "program": "dft", "energy_above_hull_meV_per_atom": 0, "magnetic_order": "none"}, "notes_on_the_results": {"notes": ["The free electrons' plasma energy is 4.24 eV (5.4 along a, 3.6 along b and 3.4 along c). The plasmon is given for light polarised along a, where the crystal conducts best. That polarisation's ε₁ first rises through zero at 1.24 eV, but with an ε₂ of 13 that is too damped to count as a plasmon. The lowest zero that is sharp, or has little loss, is the plasmon at 12.53 eV.", "Up to 8 eV, the mean ε₂ of the transitions between bands has local peaks of 27 at 0.9 eV and 21 at 2.2 eV. For light polarised along a, the ε₂ of the transitions between bands is already over 1 at 0.3 eV, the lowest energy that is looked at, so no onset is given. A clear window, in which it stays under 1 just above the plasmon, is looked for only where the plasmon lies under 5 eV.", "At 633 nm, depending on the polarisation, it reflects 51% along a, 47% along b and 50% along c, a contrast of 4 points.", "The absorption of a small sphere of it in water has no strong, clear peak between 0.5 and 5 eV, but rises to 41 μm² per μm³ by 5 eV. The sphere's plasmon needs ε₁ near −3.5 and a small ε₂.", "From 3.57 eV to 4.86 eV, ε₁ is negative for one polarisation and positive for another, and that is the widest of several such stretches. But to count as hyperbolic it has to be larger in size than ε₂ in both, and no such range is 0.05 eV wide. Within that stretch it comes nearest at 3.72 eV, where ε is 5.6 + 18i along a, −2.8 + 18i along b and −0.30 + 14i along c."]}, "run_times": {"this_property": ["r²SCAN single point with independent-particle optics (8 atoms, 480 k-points, 240-point k-mesh for the optics, 159 bands, k·p interpolation between the k-points): 2.3 min on 4 vCPUs (AMD EPYC)."]}}